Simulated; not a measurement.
{"formula": "K2Cd3Cl8", "space_group": "C2/m", "property": "orbital make-up of the electronic states", "method": {"name": "r²SCAN+rVV10, with Löwdin's projections of the states", "program": "our DFT code", "known_error": "In our tests on 61 crystals, our DFT code and VASP agreed within 0.05 eV on a centre and 1 point on a share nine times in ten, but another choice of orbitals often changes a share by 10 to 60% of itself, and typically moves a centre by 0.1 eV, or by 0.3 for an early metal's d and 0.7 for a metal's p."}, "notes": ["Our DFT code projects the states on free atoms' orbitals, made orthogonal by Löwdin's method, and our own script averages over energy, so counts and shares are approximate.", "A shell's centre is the mean energy of the middle 80% of its filled states, over all its element's atoms, and its marks are the means around their 10% and 90% points. Its count includes its share of the bonds, so a formally empty shell has one too.", "In our tests against measurement (in arXiv:1505.05245 and arXiv:2007.11150), r²SCAN put the d states of Zn and Cd 1.6 to 3.2 eV too high.", "Energies are from the valence-band top, and states are counted down to −17 eV. A shell may have gaps between its marks, so its centre is a mean and needn't be a level. Weight in a distant band can pull a mark far out, and the centre too.", "The shares of the highest filled and the lowest empty state are means over any states that are degenerate with them. Those within 0.3 eV can differ, since a flatter band nearby can outweigh that state.", "The remaining notes are on the crystal's structure and ground state.", "The gap of a halide in r²SCAN+rVV10 is typically 25 to 35% too narrow, by our tests."], "caution": "Some of these results are doubtful; see the notes after them.", "values": {"filled_shells": {"K 3p": {"electrons_per_atom": 6.0, "centre_eV": -11.1, "lower_mark_eV": -11.2, "upper_mark_eV": -11.0}, "Cd 4d": {"electrons_per_atom": 10.0, "centre_eV": -6.29, "lower_mark_eV": -6.5, "upper_mark_eV": -5.8}, "Cl 3p": {"electrons_per_atom": 5.7, "centre_eV": -1.16, "lower_mark_eV": -2.9, "upper_mark_eV": -0.2}}, "shares_within_0.3_eV_of_the_valence_band_top_percent": {"Cl 3p": 94, "Cd 4d": 5, "the rest": 1}, "shares_within_0.3_eV_of_the_conduction_band_bottom_percent": {"Cl 3p": 12, "the rest": 87}, "shares_of_the_highest_filled_state_percent": {"Cl 3p": 93, "Cd 4d": 7}, "shares_of_the_lowest_empty_state_percent": {"Cl 3p": 9, "the rest": 90}}, "structure": {"cell": {"a": 14.888, "b": 7.78, "c": 6.727, "beta": 108.31}, "sites": [["K", "4i", 0.265, 0, 0.8335], ["Cd", "2a", 0, 0, 0], ["Cd", "4h", 0, 0.2601, 0.5], ["Cl", "4i", 0.1024, 0, 0.4057], ["Cl", "4i", 0.3871, 0, 0.5454], ["Cl", "8j", 0.1023, 0.2325, 0.8946]], "relaxed_in": "r²SCAN+rVV10", "starting_structure": "a calculated one from the Open Quantum Materials Database"}, "ground_state": {"method": "r²SCAN+rVV10", "program": "our DFT code", "energy_above_hull_meV_per_atom": 26, "magnetic_order": "none"}, "notes_on_the_results": {"notes": ["The highest energy at which K 3p holds most of the states is −10.97 eV, and the next band begins 4.35 eV above that.", "The rest of the states lies in shells that aren't named, such as most elements' outer s, or in no orbital, as between the atoms. At the conduction-band bottom it is so large that the named shells are a poor description. Most metals' empty p shells aren't projected on, so their neighbours' counts and shares take in part of that weight."]}, "run_times": {"this_property": ["Our DFT code, r²SCAN+rVV10 single point with density of states (13 atoms, 4×4×4 k-mesh, 576-point k-mesh for the density of states): 61 s on 16 vCPUs (Intel Xeon)."]}}